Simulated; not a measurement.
{"formula": "Na3Sr2TcO6", "space_group": "C2/m", "property": "effective masses", "method": {"name": "r²SCAN without spin–orbit coupling or phonons, as the bare bands' conductivity masses, averaged over each edge's carriers at 300 K", "program": "The DFT code and BoltzTraP2 26.3.1"}, "notes": ["A carrier's mass is the harmonic mean over directions.", "The distance to the next band is the least at one k-point, among the states within 0.1 eV of the edge.", "The masses are averaged over magnetic domains.", "The moments are held in their order, which a real crystal may have lost at 300 K. Another order, even of nearly the same energy, can halve or double a heavy mass.", "Values are capped at 50 mₑ. A heavier mass is only rough, and the interpolation's noise can make it far too light.", "The remaining notes are on the crystal's structure and ground state.", "r²SCAN can choose the wrong magnetic order, or give one to a crystal that really has none."], "caution": "Some of these results are doubtful; see the notes after them.", "structure": {"cell": {"a": 5.924, "b": 10.395, "c": 5.774, "beta": 109.49}, "sites": [["Na", "2a", 0, 0, 0], ["Na", "4g", 0, 0.3526, 0], ["Sr", "4h", 0, 0.169, 0.5], ["Tc", "2d", 0, 0.5, 0.5], ["O", "4i", 0.2915, 0, 0.7031], ["O", "8j", 0.2089, 0.3628, 0.7185]], "relaxed_in": "r²SCAN", "starting_structure": "a calculated one from the Alexandria database"}, "values": {"electron_mass_mₑ": 36, "electron_masses_by_direction_mₑ": {"at 3° from c": 17, "along b": "over 50", "at 3° from the normal to the bc plane": "over 50"}, "electron_density_of_states_mass_mₑ": 18, "effective_density_of_conduction_states_at_300_K_per_cm3": 1.9e+21, "distance_to_the_next_conduction_band_of_its_spin_eV": 0.75, "hole_mass_mₑ": 40, "hole_masses_by_direction_mₑ": {"at 2° from c": 27, "along b": 48, "at 2° from the normal to the bc plane": "over 50"}, "hole_density_of_states_mass_mₑ": 25, "effective_density_of_valence_states_at_300_K_per_cm3": 3.2e+21, "distance_to_the_next_valence_band_of_its_spin_eV": 0.0}, "ground_state": {"method": "r²SCAN", "program": "dft", "energy_above_hull_meV_per_atom": 36, "magnetic_order": "antiferromagnetic", "kind_of_order_is_decided_in_this_method": false}, "notes_on_the_results": {"notes": ["Electrons: 16.6 mₑ at 3° from c, 62 along b and 130 at 3° from the normal to the bc plane, with a harmonic mean of 35.6. Their density-of-states mass, with all bands and valleys, is 17.6 mₑ. At the edge's own wavevector, the next band of its spin lies 0.82 eV higher. Among the states within 0.1 eV of the edge, that vertical distance falls to about 0.75 eV.", "Holes: 27.4 mₑ at 2° from c, 47.9 along b and 59 at 2° from the normal to the bc plane, with a harmonic mean of 40.3. Their density-of-states mass, with all bands and valleys, is 25.2 mₑ. At the edge's own wavevector, the next band of its spin lies 0.07 eV lower. Among the states within 0.1 eV of the edge, that vertical distance falls to zero.", "The gap of these bands, 0.53 eV, is well under HSE06's, 1.90, but HSE06 can overstate the gaps of such compounds, so either may be the nearer.", "The real crystal may be a metal, without these band edges.", "The magnetic cell is twice as large as the crystal's primitive cell. That folds the bands, so the next band can be the same one, brought from another wavevector.", "The remaining notes are on the crystal's structure and ground state.", "The magnetic order is undecided, since the lowest states are too close to rank with confidence.", "The gap depends on the order: in r²SCAN and on the same k-points, another state, with a net moment of 2.0 μB per formula unit, has a gap that is 0.13 eV narrower.", "In its magnetic order, a distortion strains the crystal by up to 0.3% and shifts atoms by up to 0.06 Å, which is averaged out in the structure that is given.", "Without a U, the gap in r²SCAN of a compound with moments on an open d shell can be several times too narrow."], "on_the_method": {"known_error": "We have no test on magnets or on bands as narrow as its electrons' and holes', whose masses depend strongly on the functional, and whose real carriers often hop as small polarons."}}, "run_times": {"this_property": ["r²SCAN single point with band energies, 5 runs (24 atoms, 140 k-points, spin-polarised): from 51 s (bands at 2 k-points) to 4.7 min (bands at 320 k-points) on 16 vCPUs (Intel Xeon), summing to 12 min.", "BoltzTraP2, band interpolation and Boltzmann transport (24 atoms, 6 bands, 182 irreducible k-points): 4 s on 4 vCPUs (AMD EPYC).", "Together these used 3.2 vCPU-hours."]}}